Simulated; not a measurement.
{"formula": "Pr3Tl", "space_group": "Pm-3m", "property": "magnetic moments under pressure", "method": {"name": "r²SCAN, from cells of slightly less and more volume with the shape and atoms relaxed, at 0 K", "program": "our DFT code", "known_error": "In our tests of r²SCAN on three strongly magnetic metals, the net moment's fall with pressure was within 12% of the measured one in two of them, but three times too small in YFe₂, and in 29 crystals whose d ln m/d ln V was 1 or more, another meta-GGA found no magnetic order in half, and typically differed by a factor of two in the rest; none of those tests used our PAW files with 4f in the core."}, "notes": ["The values leave out spin–orbit coupling.", "The remaining notes are on the crystal's structure and ground state.", "Pr is calculated as trivalent, with its 4f electrons held in the core, so their moment and levels are left out. Its PAW file is pslibrary's, regenerated with an added f projector that was set by agreement with VASP.", "The ground state's values with spin–orbit coupling are our DFT code's without it, plus the changes that VASP finds in r²SCAN, since our DFT code can't add it with our PAW files that hold 4f electrons in the core."], "caution": "The crystal's structure or ground state is in some doubt; see the notes after the results.", "values": {"log_moment_slope_with_log_volume": 5.83, "hydrostatic_bulk_modulus_GPa": 39.9}, "structure": {"cell": {"a": 5.028}, "sites": [["Pr", "3c", 0, 0.5, 0.5], ["Tl", "1a", 0, 0, 0]], "relaxed_in": "r²SCAN", "starting_structure": "a measured one from the Crystallography Open Database"}, "ground_state": {"method": "r²SCAN", "program": "our DFT code", "energy_above_hull_meV_per_atom": 7, "magnetic_order_without_4f_moments": "ferromagnetic", "kind_of_order_is_decided_in_this_method": false}, "notes_on_the_results": {"notes": ["With 2% less and more volume (steps of 0.02 in ln V), and the shape and atoms relaxed, in the same magnetic order, the pressure changes by +0.83 and −0.77 GPa, which is a bulk modulus of 39.9 GPa.", "The integral of the spin density's size, which is 0.30 μB per atom, changes by −12.44% when squeezed and by +10.88% when stretched, so d ln m/d ln V is 5.83. The net moment changes by −0.127 and +0.109 μB per formula unit.", "The remaining notes are on the crystal's structure and ground state.", "Its volume ends 6% larger than in the measured structure from which it began, which is beyond the usual error.", "Only estimates put some other structures of this formula higher, so one may still be lower. They rest partly on a stored DFT result in VASP's r²SCAN, shifted by a fit to the scale of our DFT code's r²SCAN, and partly on a structure that a learned potential relaxed, and DFT didn't.", "The magnetic order is undecided, since the lowest states are too close to rank with confidence. DFT often gives a metal weak moments, outside its 4f shells, that the real one lacks, so this one's may not be real."]}, "run_times": {"this_property": ["Our DFT code, r²SCAN relaxation in a fixed cell, 3 runs (4 atoms, 13×13×13 k-mesh, spin-polarised, 1 step): 11 s each on 16 vCPUs (AMD EPYC), summing to 33 s."]}}